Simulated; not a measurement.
{"formula": "Fe2TiO4", "space_group": "C2/c", "property": "refractive index and optical absorption", "method": {"name": "r²SCAN+U by independent particles, moved to HSE06's gap, without excitons, local fields, phonons or spin–orbit coupling", "program": "dft", "known_error": "We have no test on magnets, and in our tests on 54 other crystals with direct gaps over 1.2 eV, it missed the refractive index measured below the gap by 3% on average."}, "notes": ["In a magnet one shift for all transitions is crude, and those within an ion's own shell, which colour many such crystals, are missing.", "The onsets share the error of HSE06's gap. In our tests on 44 magnetic insulators of 3d metals, HSE06 missed the measured gap, mostly an edge of absorption, by 0.7 eV on average, and was usually too wide.", "Coordinates of k are in the reciprocal axes of the conventional cell.", "The remaining notes are on the crystal's structure and ground state.", "In our tests on oxides, the gap in r²SCAN with a U missed measured ones by 0.5 eV on average, and was about as often too wide as too narrow.", "r²SCAN+U can choose the wrong magnetic order, or give one to a crystal that really has none."], "caution": "Some of these results are doubtful; see the notes after them.", "structure": {"cell": {"a": 8.281, "b": 8.905, "c": 5.901, "beta": 133.9}, "sites": [["Fe", "4a", 0, 0, 0], ["Fe", "4e", 0, 0.3873, 0.25], ["Ti", "4c", 0.25, 0.25, 0], ["O", "8f", 0.0048, 0.2482, 0.53], ["O", "8f", 0.2435, 0.0313, 1.0011]], "relaxed_in": "r²SCAN+U (U = 2.5 eV on Fe and 1.4 eV on Ti)", "starting_structure": "a calculated one from the Materials Project"}, "values": {"refractive_index_at_long_wavelengths": 2.29, "electronic_permittivity": 5.23, "refractive_index_at_589_nm": 2.59, "refractive_index_at_589_nm_by_polarisation": {"at 11° from c": 2.35, "at 55° from a": 2.48, "along b": 2.92}, "birefringence_at_long_wavelengths": 0.191, "birefringence_at_589_nm": 0.572, "abbe_number": null, "onset_of_direct_absorption_at_1_per_μm_eV": 1.97, "onset_above_band_gap_eV": 0.73, "onset_of_direct_absorption_at_10_per_μm_eV": 2.35, "direct_absorption_at_589_nm_per_μm": 3.3, "efficiency_of_an_ideal_solar_cell_0.5_μm_thick_by_direct_absorption_percent": 17.7}, "ground_state": {"method": "r²SCAN+U", "program": "dft", "energy_above_hull_meV_per_atom": 20, "magnetic_order": "ferrimagnetic"}, "notes_on_the_results": {"notes": ["Every transition is moved up by 0.48 eV, which makes the least direct gap 1.39 eV, as in HSE06. The band gap in HSE06 is 1.24 eV, and without phonons nothing is absorbed between the two.", "The transition across r²SCAN+U's least direct gap, at the zone-boundary point k = (0, 1, 0), is weak: its Kane energy 2|p|²/m is 0.03 eV, as a mean over polarisations. The first transition at that point whose mean Kane energy is 1 eV or more lies 2.50 eV higher.", "Direct absorption that is under 1 per μm, but can still matter in a thick piece, begins at the least direct gap of 1.39 eV.", "Some polarisation reaches 1 per μm at 1.44 eV, but from 1.55 to 1.85 eV none does, and only at 2.28 eV do they all. The first polarisation lies at 15° from c and the last at 27° from a, 58° apart. In between, the strongest absorption falls back to 0.50 per μm, at 1.80 eV.", "Up to 8 eV, the mean ε₂, smoothed by 0.1 eV, has peaks of 2.6 at 2.5 eV, 3.5 at 4.4 eV and 3.8 at 5.4 eV.", "Light of 589 nm lies above the direct gap, so the index there is the real part of a complex one, which we haven't tested and which can change fast with the wavelength. The mean index doesn't rise from 656 nm to 486, where it is 2.51 and 2.38, so it has no Abbe number.", "Sunlight (AM1.5G) offers 38.0 mA/cm² above the band gap of 1.24 eV, of which a film 500 nm thick on a mirror, with no reflection at its front, absorbs 20.7 by direct transitions. With only the radiative loss of a perfect absorber with that gap, a film's efficiency would be 17.7%.", "A weaker band lies below the main absorption, and the onset at 1 per μm may be either's.", "The remaining notes are on the crystal's structure and ground state.", "Another structure of this formula, one built by analogy with a form of Mn₂TiO₄, in space group P4_3, lies 15 meV per atom below the crystal.", "Another structure of this formula, in space group C2/m, lies 9 meV per atom below the crystal.", "One structure of this formula that might lie lower, Fe₂TiO₄ (from the Materials Project, space group Cm, with 56 atoms in its primitive cell), went uncalculated, so the energy above the hull may be too low.", "The lowest calculated mixture of competing phases rests on the fitted energy of Fe, with which that metal's compounds are usually off by 0.1 eV for each of its atoms, and seldom by over 0.3. Alloys and other metal-rich compounds of Fe are left out in r²SCAN+U, and one of them might lower the mixture."]}, "run_times": {"this_property": ["HSE06 single point with band energies, 2 runs (14 atoms, 48 k-points, bands at 3 k-points, spin-polarised): 43 to 53 s each on 16 vCPUs (AMD EPYC).", "PBEsol+U single point, 2 runs (14 atoms, 16 k-points, spin-polarised): 7 to 11 s each on 4 vCPUs (AMD EPYC).", "PBEsol+U search for the lowest filling of the orbitals (14 atoms, 16 k-points, spin-polarised, light settings): 35 s on 4 vCPUs (AMD EPYC).", "r²SCAN+U single point with independent-particle optics (14 atoms, 252 k-points, 135 bands, k·p interpolation between the k-points, spin-polarised): 63 s on 16 vCPUs (AMD EPYC).", "r²SCAN+U single point with independent-particle optics (14 atoms, 252 k-points, 1 k-point for the optics, 48 empty bands, spin-polarised): 51 s on 16 vCPUs (AMD EPYC).", "Together these used 60 vCPU-minutes."]}}